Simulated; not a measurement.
{"material": "amorphous B₀.₈Si₀.₂O₁.₆ on monolayer MoS₂", "family": "amorphous insulators on monolayer channels", "design": {"channel": "MoS2", "host": "B", "guest": "Si", "share": 0.2, "nitrogen": 0}, "what": "one periodic stack of amorphous B₀.₈Si₀.₂O₁.₆ and monolayer MoS₂, with two interfaces", "formula": "Mo12B44H8O92S24Si11", "method": "A stack is periodic, with one perfect trigonal prismatic sheet of 12 formula units between the two faces of a film of the insulator. The film was melted and quenched alone by the learned potential PET-MAD, with every mass set to 25 u, and four hydrogens on each face, which extra anions balance (two H₂O in an oxide). Restraints kept it within 21 Å, the anions apart, and each hydrogen on an anion near its face. That potential, with D3's dispersion, laid the sheet on the film and set the stack's height. Then r²SCAN+rVV10 relaxed its atoms for up to about eight steps at Γ, and r²SCAN at one other k-point lined up the sheet and the film's middle by the potentials at their atoms. The insulator's edges are medians over 6 cells of the glass alone, which PET-MAD quenched and r²SCAN relaxed. They are from PBE0 with 1/ε∞ of exact exchange, in one snapshot of PET-MAD's zero-point and 300 K vibrations. The sheet is cut from the 2H crystal, as r²SCAN+rVV10 relaxes that. Its edges are the free sheet's in HSE06, each moved as spin–orbit coupling moves r²SCAN's. The code is our DFT code, but for the crystal, the spin–orbit shifts and the glass's ε∞, which are VASP's.", "check_against_measurements": {"summary": "This method failed its check, against 20 barriers for holes by photoemission on MoS₂ and WS₂ of one or more layers. A change of insulator was 1.31 eV off (root mean square), where 0.5 was allowed and predicting no change gives 1.28. The values were 1.0 eV off, and the worst, one each of TiO₂ and ZnO, 2.5 eV. Three changes of channel on silica were 0.95 eV off, against 0.57. Six conduction edges by internal photoemission were from 0.4 eV too low to 1.4 eV too high. These figures are from before hydrogen was tethered to the anions in the melt. The channel's gap, which the barrier for electrons subtracts, is unchecked, as are the density, the permittivity and the bonds.", "properties": {}}, "caveats": ["The barriers rest on the dipoles of the film's faces, which the potential and the assumed amount of hydrogen set, and the standard errors leave that out. The potential feels no long-range field, and nothing keeps a film unpolarised. So a stack's barriers are for the film's middle, between faces whose own can differ by 2 eV. An insulator that is grown on a sheet may meet it quite differently, and its screening of the sheet's gap isn't included.", "A stack has a gap if r²SCAN gives it over 0.3 eV at its one k-point. The others are averaged in, and the mean is unsound if they are the majority.", "By our own rule, a cell is partly crystallised if its cations' strongest Bragg peak is over half a perfect crystal's. Glassy ones have 0.15 to 0.4 of it, and some lie between.", "The hybrid's gaps of these glasses can miss those of real films by about 2 eV either way. Silica's is 9.9 eV against a measured 8.9 (Afanas'ev and Stesmans, 2000).", "The quick quench leaves defects in some films, such as molecules of water, or silicon with under four anions."], "this_stack": {"electron_barrier_ev": 3.41, "hole_barrier_ev": 4.885, "r2scan_gap_at_one_k_point_ev": 2.126}, "mean_of_all_stacks": {"electron_barrier_ev": 3.553, "hole_barrier_ev": 4.742, "percent_with_a_gap": 93.75}, "partly_crystallised": false, "strongest_bragg_peak_of_the_cations": 0.204, "closest_pair_across_without_hydrogen": {"atoms": "S–O", "angstrom": 3.0}, "hydrogens_on_no_anion": 0, "oxygens_with_two_or_more_hydrogens": 0, "silicons_with_under_four_anions": 0, "quench_ps": 14.7, "structure_from_learned_potential": {"lattice_angstrom": [[11.0, 0.0, 0.0], [-5.5, 9.526, 0.0], [0.0, 0.0, 27.876]], "sites_fractional": [["Mo", 0.1566, 0.6702, 0.0509], ["S", 0.8239, 0.3367, 0.9952], ["S", 0.8233, 0.3376, 0.1067], ["Mo", 0.3234, 0.004, 0.0511], ["S", 0.9899, 0.6705, 0.9948], ["S", 0.9888, 0.6699, 0.1059], ["Mo", 0.156, 0.1712, 0.0521], ["S", 0.8229, 0.8379, 0.9955], ["S", 0.8243, 0.8379, 0.1071], ["Mo", 0.3232, 0.5042, 0.0519], ["S", 0.991, 0.1725, 0.9961], ["S", 0.99, 0.1724, 0.1075], ["Mo", 0.4904, 0.8373, 0.0513], ["S", 0.1573, 0.5035, 0.9957], ["S", 0.1566, 0.5052, 0.1073], ["Mo", 0.4895, 0.3375, 0.0518], ["S", 0.1569, 0.0056, 0.9957], ["S", 0.1561, 0.0028, 0.107], ["Mo", 0.6566, 0.671, 0.0514], ["S", 0.3219, 0.3372, 0.9969], ["S", 0.3235, 0.3381, 0.1079], ["Mo", 0.8242, 0.0051, 0.0515], ["S", 0.49, 0.6705, 0.9958], ["S", 0.4902, 0.6712, 0.1072], ["Mo", 0.6571, 0.1706, 0.0512], ["S", 0.3241, 0.8377, 0.9953], ["S", 0.3228, 0.8373, 0.1067], ["Mo", 0.8229, 0.5032, 0.0507], ["S", 0.4905, 0.1718, 0.9959], ["S", 0.4898, 0.1703, 0.1071], ["Mo", 0.9896, 0.8371, 0.0508], ["S", 0.6554, 0.5038, 0.9955], ["S", 0.6574, 0.5046, 0.1071], ["Mo", 0.9906, 0.3379, 0.0515], ["S", 0.6574, 0.0041, 0.9955], ["S", 0.6569, 0.0046, 0.1073], ["B", 0.4738, 0.493, 0.7744], ["O", 0.8519, 0.175, 0.5316], ["B", 0.7326, 0.9407, 0.4558], ["O", 0.6592, 0.7976, 0.4497], ["O", 0.4207, 0.3023, 0.6505], ["B", 0.7108, 0.3234, 0.6701], ["O", 0.4721, 0.8927, 0.8717], ["O", 0.5284, 0.794, 0.2949], ["O", 0.1258, 0.0013, 0.2313], ["O", 0.3884, 0.558, 0.8775], ["O", 0.3845, 0.5335, 0.7567], ["B", 0.2861, 0.7156, 0.4945], ["O", 0.4962, 0.5543, 0.2874], ["B", 0.6479, 0.8257, 0.7192], ["O", 0.8486, 0.5016, 0.2093], ["O", 0.9385, 0.04, 0.899], ["O", 0.3918, 0.968, 0.3916], ["B", 0.4472, 0.0754, 0.5191], ["O", 0.2955, 0.2514, 0.4101], ["O", 0.0977, 0.7469, 0.2081], ["B", 0.1826, 0.0795, 0.79], ["O", 0.8516, 0.2544, 0.6092], ["Si", 0.3653, 0.9462, 0.855], ["O", 0.0674, 0.9256, 0.6958], ["Si", 0.5334, 0.8438, 0.2394], ["B", 0.7929, 0.9128, 0.6427], ["O", 0.6133, 0.1863, 0.6702], ["B", 0.4652, 0.4057, 0.4908], ["O", 0.8026, 0.172, 0.8785], ["O", 0.5889, 0.2785, 0.7688], ["B", 0.9884, 0.971, 0.2266], ["O", 0.5755, 0.0095, 0.239], ["B", 0.141, 0.7357, 0.5168], ["O", 0.8238, 0.1814, 0.2401], ["O", 0.6587, 0.0039, 0.4711], ["O", 0.9378, 0.0584, 0.2158], ["O", 0.176, 0.7183, 0.4698], ["O", 0.1126, 0.1053, 0.4655], ["O", 0.1071, 0.1076, 0.822], ["B", 0.9217, 0.3304, 0.6492], ["O", 0.4275, 0.7666, 0.7999], ["O", 0.4809, 0.528, 0.4721], ["B", 0.8289, 0.5579, 0.4292], ["O", 0.6797, 0.7893, 0.7627], ["Si", 0.7136, 0.147, 0.5023], ["O", 0.6423, 0.8203, 0.2078], ["O", 0.0359, 0.7546, 0.531], ["Si", 0.0374, 0.9183, 0.6391], ["O", 0.6595, 0.2481, 0.2213], ["O", 0.5779, 0.7281, 0.5393], ["Si", 0.9077, 0.5372, 0.8085], ["B", 0.8278, 0.2855, 0.8622], ["Si", 0.0548, 0.8312, 0.2455], ["O", 0.7535, 0.4297, 0.4072], ["O", 0.0604, 0.8967, 0.8776], ["O", 0.2719, 0.4011, 0.623], ["O", 0.7584, 0.2831, 0.4681], ["Si", 0.4337, 0.1386, 0.765], ["O", 0.5288, 0.5232, 0.6349], ["O", 0.0347, 0.5413, 0.7781], ["O", 0.2479, 0.7276, 0.542], ["B", 0.7586, 0.3787, 0.2148], ["O", 0.7563, 0.9092, 0.6896], ["B", 0.6405, 0.4199, 0.7642], ["O", 0.902, 0.8279, 0.2358], ["O", 0.8495, 0.366, 0.68], ["B", 0.1214, 0.6483, 0.7476], ["B", 0.2441, 0.2108, 0.4559], ["O", 0.8627, 0.8773, 0.8185], ["O", 0.3978, 0.5883, 0.3488], ["O", 0.4046, 0.3565, 0.896], ["Si", 0.3918, 0.683, 0.7496], ["O", 0.1511, 0.8936, 0.4021], ["B", 0.1017, 0.4792, 0.2956], ["O", 0.7836, 0.5447, 0.5579], ["B", 0.0159, 0.8076, 0.4163], ["B", 0.4828, 0.6619, 0.3099], ["B", 0.4014, 0.4777, 0.3242], ["Si", 0.5293, 0.6899, 0.4839], ["B", 0.4612, 0.0702, 0.4252], ["O", 0.3381, 0.2838, 0.4918], ["O", 0.9547, 0.7561, 0.6192], ["O", 0.1348, 0.9416, 0.7762], ["O", 0.5774, 0.4035, 0.512], ["B", 0.9838, 0.0016, 0.4503], ["B", 0.0329, 0.2412, 0.3275], ["O", 0.3144, 0.1815, 0.777], ["Si", 0.8996, 0.7114, 0.5645], ["B", 0.908, 0.126, 0.2506], ["O", 0.4126, 0.0492, 0.4713], ["B", 0.9228, 0.2367, 0.5722], ["O", 0.7951, 0.5766, 0.475], ["O", 0.189, 0.4777, 0.2614], ["O", 0.0723, 0.5856, 0.299], ["B", 0.7281, 0.8379, 0.8078], ["O", 0.6808, 0.429, 0.6617], ["O", 0.8736, 0.0269, 0.4501], ["O", 0.0979, 0.2137, 0.3645], ["O", 0.2435, 0.6614, 0.7316], ["B", 0.0964, 0.8688, 0.7337], ["O", 0.4252, 0.0276, 0.8044], ["B", 0.4701, 0.0986, 0.6697], ["B", 0.4243, 0.4603, 0.865], ["O", 0.9388, 0.6662, 0.4056], ["O", 0.9337, 0.9822, 0.6312], ["B", 0.6864, 0.1396, 0.2337], ["B", 0.6934, 0.3005, 0.4287], ["O", 0.1803, 0.0099, 0.6098], ["B", 0.0768, 0.7937, 0.8559], ["O", 0.6928, 0.8477, 0.6084], ["B", 0.3911, 0.4074, 0.6349], ["O", 0.9596, 0.6736, 0.8417], ["O", 0.376, 0.7517, 0.2171], ["O", 0.5811, 0.1218, 0.5354], ["O", 0.0611, 0.3725, 0.6552], ["O", 0.5098, 0.7773, 0.709], ["O", 0.064, 0.2842, 0.577], ["B", 0.3097, 0.0314, 0.5965], ["O", 0.9506, 0.8683, 0.439], ["B", 0.717, 0.5048, 0.5139], ["O", 0.4882, 0.4715, 0.8218], ["O", 0.3918, 0.7061, 0.4758], ["B", 0.2388, 0.2684, 0.3696], ["O", 0.3655, 0.0609, 0.8921], ["O", 0.082, 0.8041, 0.2999], ["O", 0.851, 0.4047, 0.8463], ["Si", 0.9857, 0.9805, 0.8551], ["O", 0.337, 0.0449, 0.5485], ["B", 0.5578, 0.4199, 0.6509], ["B", 0.6982, 0.7902, 0.5656], ["O", 0.8187, 0.7951, 0.5487], ["O", 0.7748, 0.5132, 0.7773], ["B", 0.2542, 0.8722, 0.3838], ["O", 0.3287, 0.34, 0.332], ["B", 0.1247, 0.7146, 0.3187], ["O", 0.6445, 0.8452, 0.8426], ["O", 0.9623, 0.1354, 0.2952], ["O", 0.5749, 0.1921, 0.4095], ["O", 0.2074, 0.8092, 0.8511], ["O", 0.558, 0.4689, 0.7442], ["B", 0.5137, 0.8293, 0.8381], ["O", 0.0777, 0.7375, 0.7316], ["O", 0.4063, 0.0368, 0.6282], ["O", 0.2234, 0.7618, 0.3536], ["B", 0.1315, 0.3497, 0.6186], ["O", 0.401, 0.0637, 0.7129], ["O", 0.0345, 0.3654, 0.3252], ["H", 0.2385, 0.5635, 0.2428], ["H", 0.3182, 0.7918, 0.209], ["H", 0.7098, 0.7988, 0.2219], ["H", 0.0233, 0.6487, 0.205], ["H", 0.3476, 0.5438, 0.909], ["H", 0.277, 0.0324, 0.9078], ["H", 0.8825, 0.0855, 0.8925], ["H", 0.4237, 0.2858, 0.8837]]}, "structure_after_r2scan": {"lattice_angstrom": [[11.0, 0.0, 0.0], [-5.5, 9.526, 0.0], [0.0, 0.0, 27.876]], "sites_fractional": [["Mo", 0.0916, 0.6689, 0.0465], ["S", 0.7583, 0.3352, 0.9903], ["S", 0.7583, 0.3356, 0.1019], ["Mo", 0.2589, 0.0026, 0.0473], ["S", 0.925, 0.6689, 0.9902], ["S", 0.9248, 0.6688, 0.1023], ["Mo", 0.092, 0.1688, 0.0468], ["S", 0.7581, 0.8349, 0.9905], ["S", 0.7597, 0.8358, 0.1025], ["Mo", 0.2583, 0.5026, 0.0468], ["S", 0.9258, 0.169, 0.9906], ["S", 0.925, 0.169, 0.1028], ["Mo", 0.4258, 0.8356, 0.0465], ["S", 0.092, 0.5024, 0.9905], ["S", 0.0915, 0.5025, 0.1027], ["Mo", 0.4254, 0.3362, 0.0469], ["S", 0.094, 0.0032, 0.991], ["S", 0.0913, 0.0018, 0.103], ["Mo", 0.592, 0.6691, 0.0468], ["S", 0.2584, 0.336, 0.9911], ["S", 0.2584, 0.3359, 0.1029], ["Mo", 0.7588, 0.002, 0.0465], ["S", 0.4254, 0.6689, 0.9905], ["S", 0.425, 0.6687, 0.1025], ["Mo", 0.5919, 0.1684, 0.0466], ["S", 0.259, 0.8363, 0.9907], ["S", 0.2591, 0.835, 0.1027], ["Mo", 0.7583, 0.5026, 0.0463], ["S", 0.4253, 0.1694, 0.9913], ["S", 0.4261, 0.1696, 0.1031], ["Mo", 0.9257, 0.8358, 0.0463], ["S", 0.5913, 0.5025, 0.9906], ["S", 0.5925, 0.5029, 0.1029], ["Mo", 0.9254, 0.3357, 0.0465], ["S", 0.5924, 0.0022, 0.9904], ["S", 0.5923, 0.002, 0.1026], ["B", 0.4923, 0.4434, 0.7761], ["O", 0.8721, 0.2293, 0.5292], ["B", 0.7615, 0.9852, 0.4581], ["O", 0.6874, 0.8413, 0.4554], ["O", 0.4267, 0.3595, 0.6445], ["B", 0.7294, 0.3883, 0.6664], ["O", 0.4917, 0.8419, 0.8712], ["O", 0.5377, 0.7949, 0.2925], ["O", 0.0816, 0.9798, 0.2388], ["O", 0.3681, 0.4948, 0.876], ["O", 0.4076, 0.4826, 0.7532], ["B", 0.3107, 0.7629, 0.4952], ["O", 0.5037, 0.555, 0.2857], ["B", 0.6733, 0.7799, 0.7247], ["O", 0.8958, 0.4793, 0.2084], ["O", 0.944, 0.9902, 0.8995], ["O", 0.4102, 0.0029, 0.392], ["B", 0.4664, 0.115, 0.5179], ["O", 0.3278, 0.2859, 0.4173], ["O", 0.0956, 0.7489, 0.2077], ["B", 0.1981, 0.0279, 0.7946], ["O", 0.8721, 0.3314, 0.6033], ["Si", 0.3882, 0.8979, 0.8533], ["O", 0.0963, 0.8978, 0.6988], ["Si", 0.5144, 0.8278, 0.2369], ["B", 0.8266, 0.9112, 0.6528], ["O", 0.6393, 0.2557, 0.6804], ["B", 0.4866, 0.4496, 0.496], ["O", 0.7997, 0.0941, 0.8518], ["O", 0.6074, 0.2302, 0.7843], ["B", 0.9376, 0.9266, 0.2391], ["O", 0.5713, 0.9955, 0.2316], ["B", 0.162, 0.7808, 0.514], ["O", 0.7988, 0.1578, 0.2647], ["O", 0.6871, 0.0526, 0.4678], ["O", 0.8662, 0.998, 0.2373], ["O", 0.2119, 0.7785, 0.4678], ["O", 0.1394, 0.1385, 0.471], ["O", 0.1174, 0.0525, 0.8251], ["B", 0.9437, 0.4104, 0.6428], ["O", 0.4446, 0.7085, 0.8015], ["O", 0.5042, 0.5779, 0.4842], ["B", 0.8473, 0.5982, 0.4243], ["O", 0.6934, 0.7289, 0.7672], ["Si", 0.7339, 0.1939, 0.4988], ["O", 0.5906, 0.7751, 0.1999], ["O", 0.0537, 0.7969, 0.5258], ["Si", 0.0697, 0.9176, 0.6437], ["O", 0.6818, 0.2366, 0.2147], ["O", 0.6086, 0.7971, 0.5453], ["Si", 0.9362, 0.4922, 0.8119], ["B", 0.8447, 0.2203, 0.8477], ["Si", 0.0393, 0.8131, 0.2482], ["O", 0.7706, 0.4704, 0.4021], ["O", 0.0757, 0.8468, 0.8823], ["O", 0.292, 0.4744, 0.6174], ["O", 0.7735, 0.3278, 0.4644], ["Si", 0.4553, 0.097, 0.7695], ["O", 0.545, 0.561, 0.6099], ["O", 0.0598, 0.5098, 0.7766], ["O", 0.257, 0.759, 0.5415], ["B", 0.7922, 0.3625, 0.2111], ["O", 0.7891, 0.873, 0.6994], ["B", 0.6613, 0.3691, 0.7734], ["O", 0.8733, 0.7808, 0.2432], ["O", 0.8712, 0.4417, 0.6746], ["B", 0.1501, 0.612, 0.7454], ["B", 0.2698, 0.2479, 0.4626], ["O", 0.8769, 0.816, 0.8229], ["O", 0.4346, 0.6005, 0.3524], ["O", 0.3766, 0.2879, 0.8917], ["Si", 0.4147, 0.6332, 0.7499], ["O", 0.1705, 0.9333, 0.3967], ["B", 0.1104, 0.4765, 0.3069], ["O", 0.8126, 0.5731, 0.5519], ["B", 0.0367, 0.8484, 0.4124], ["B", 0.5007, 0.6665, 0.3094], ["B", 0.4235, 0.485, 0.3261], ["Si", 0.5576, 0.7424, 0.491], ["B", 0.4767, 0.111, 0.4237], ["O", 0.3563, 0.331, 0.4987], ["O", 0.9839, 0.7656, 0.6164], ["O", 0.1524, 0.8919, 0.779], ["O", 0.6013, 0.4379, 0.5081], ["B", 0.0117, 0.0406, 0.4528], ["B", 0.0444, 0.2351, 0.3368], ["O", 0.3316, 0.1316, 0.7839], ["Si", 0.9215, 0.7389, 0.5624], ["B", 0.8772, 0.0941, 0.2704], ["O", 0.4295, 0.0971, 0.4702], ["B", 0.9417, 0.302, 0.5685], ["O", 0.8135, 0.6159, 0.47], ["O", 0.1974, 0.4801, 0.2717], ["O", 0.0822, 0.5819, 0.3149], ["B", 0.7416, 0.7735, 0.8129], ["O", 0.6906, 0.4777, 0.6469], ["O", 0.9034, 0.0692, 0.4542], ["O", 0.123, 0.2155, 0.3712], ["O", 0.2687, 0.6141, 0.7307], ["B", 0.123, 0.8312, 0.7345], ["O", 0.4355, 0.9629, 0.7994], ["B", 0.5082, 0.1421, 0.6729], ["B", 0.4116, 0.4023, 0.864], ["O", 0.959, 0.7069, 0.4016], ["O", 0.9672, 0.9845, 0.6417], ["B", 0.6836, 0.1237, 0.2373], ["B", 0.7079, 0.3424, 0.4245], ["O", 0.2143, 0.0194, 0.6169], ["B", 0.097, 0.7463, 0.8613], ["O", 0.7265, 0.8752, 0.6181], ["B", 0.4052, 0.4632, 0.6226], ["O", 0.983, 0.621, 0.8481], ["O", 0.3466, 0.7422, 0.2271], ["O", 0.6013, 0.1623, 0.5327], ["O", 0.0836, 0.4547, 0.6485], ["O", 0.5377, 0.7321, 0.711], ["O", 0.0822, 0.3474, 0.5738], ["B", 0.3457, 0.0669, 0.5989], ["O", 0.9754, 0.9093, 0.4374], ["B", 0.7411, 0.5393, 0.509], ["O", 0.4971, 0.4297, 0.8246], ["O", 0.4223, 0.7592, 0.4795], ["B", 0.2648, 0.2825, 0.3751], ["O", 0.4033, 0.0292, 0.885], ["O", 0.0829, 0.7933, 0.3012], ["O", 0.8958, 0.3544, 0.8458], ["Si", 0.9983, 0.9261, 0.8588], ["O", 0.3584, 0.0744, 0.5498], ["B", 0.5665, 0.4626, 0.6348], ["B", 0.7234, 0.8284, 0.5725], ["O", 0.834, 0.8192, 0.553], ["O", 0.7972, 0.4648, 0.7836], ["B", 0.2735, 0.9053, 0.3826], ["O", 0.3487, 0.3483, 0.3359], ["B", 0.136, 0.7196, 0.3247], ["O", 0.6539, 0.7732, 0.8477], ["O", 0.9633, 0.1213, 0.3087], ["O", 0.588, 0.2331, 0.4065], ["O", 0.2286, 0.7655, 0.8552], ["O", 0.5801, 0.414, 0.75], ["B", 0.5288, 0.7691, 0.8404], ["O", 0.1175, 0.7072, 0.7271], ["O", 0.4609, 0.1091, 0.6271], ["O", 0.245, 0.7896, 0.3559], ["B", 0.1521, 0.4238, 0.6136], ["O", 0.4399, 0.0622, 0.7122], ["O", 0.044, 0.358, 0.3345], ["H", 0.2382, 0.5647, 0.2521], ["H", 0.2883, 0.7765, 0.2134], ["H", 0.6554, 0.7475, 0.2119], ["H", 0.0319, 0.6476, 0.2026], ["H", 0.3138, 0.468, 0.9051], ["H", 0.3522, 0.0075, 0.9149], ["H", 0.8807, 0.0221, 0.8877], ["H", 0.4055, 0.2241, 0.8794]]}, "definitions": "The barrier for holes is the channel's valence edge less the insulator's, and that for electrons is the insulator's conduction edge less the channel's. By our own rule, the glass's valence edge passes over one filled level for every 20 anions, which in oxides usually puts it 0.2 to 0.7 eV under the highest, and with nitrogen can put it further. Its conduction edge passes over up to as many empty levels that are spread over fewer than ten atoms.", "run_times": ["r²SCAN and HSE06 on the channel in our DFT code, 2 runs (3 to 12 atoms): 8 to 30 s each on 16 vCPUs (AMD EPYC, Intel Xeon).", "melt, quench and vibrations of the glass with PET-MAD, 6 runs (130 atoms): 3,027 to 3,882 s each on 4 vCPUs (AMD EPYC).", "r²SCAN relaxation of the glass in our DFT code, 6 runs (130 atoms): 197 to 810 s each on 16 vCPUs (AMD EPYC, Intel Xeon).", "levels of the glass in our DFT code, once with HSE06 and twice with dielectric-dependent PBE0, 6 runs (130 atoms): 247 to 446 s each on 16 vCPUs (AMD EPYC).", "melt and quench of the film with PET-MAD, 16 runs (155 atoms): 1,628 to 8,226 s each on 4 vCPUs (AMD EPYC, Intel Xeon).", "relaxation of the sheet on the film with PET-MAD and D3, 16 runs (191 atoms): 598 to 1,290 s each on 4 vCPUs (AMD EPYC).", "r²SCAN+rVV10 relaxation of the stack in our DFT code, 16 runs (191 atoms): 66 to 151 s each on 16 vCPUs (AMD EPYC, Intel Xeon)."]}